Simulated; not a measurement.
{"formula": "C", "space_group": "P6/mmm", "property": "electric field gradients and quadrupole couplings", "method": {"name": "r²SCAN+rVV10", "program": "dft", "known_error": "In our tests on 74 crystals, 83 quadrupole couplings of various elements lay typically 10% from the measured ones, and within 25% four times in five, though small ones can be far off."}, "notes": ["The gradients are for atoms at rest. Vzz is the tensor's principal value of largest size."], "caution": "The crystal's structure or ground state is in some doubt; see the notes after the results.", "values": {"sites": {"C": {"Vzz_1e21_V_per_m2": 2.5, "asymmetry": 0.0, "Vzz_axis": "along c"}}}, "structure": {"cell": {"a": 2.455, "c": 3.548}, "sites": [["C", "2c", "1/3", "2/3", 0]], "relaxed_in": "r²SCAN+rVV10", "starting_structure": "a calculated one from the Alexandria database"}, "ground_state": {"method": "r²SCAN+rVV10", "program": "dft", "energy_above_hull_meV_per_atom": 12, "magnetic_order": "none"}, "notes_on_the_results": {"notes": ["By Löwdin's projections, C's p orbital along the axis of Vzz holds 0.99 electrons, and the two across it 1.03 each on average. These counts move charge from anions to cations, so they compare only between sites with like neighbours, and to about 0.03 electron. In our tests an imbalance of under 0.2 electron followed the gradient poorly.", "The remaining notes are on the crystal's structure and ground state.", "The crystal's relaxation moved far from the starting structure.", "Another structure of this formula, a measured one (COD 1200018) in space group R-3m, lies 11 meV per atom below the crystal."]}, "run_times": {"this_property": ["r²SCAN+rVV10 single point with electric field gradients (2 atoms, 64,800 k-points): 5 s on 16 vCPUs (AMD EPYC).", "r²SCAN+rVV10 single point with electric field gradients (2 atoms, 25,047 k-points): 5 s on 4 vCPUs (AMD EPYC).", "r²SCAN+rVV10 single point (2 atoms, 13,851 k-points): 4 s on 4 vCPUs (AMD EPYC).", "Together these used 1.9 vCPU-minutes."]}}